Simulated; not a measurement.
{"formula": "BaSi(BO3)2", "space_group": "R-3", "property": "band gap", "method": {"name": "HSE06, without phonons or spin–orbit coupling, but for the values that name the coupling", "program": "dft"}, "notes": ["HSE06's band edges were sought on its k-mesh, at points where the ground state's bands lie at or near their edges, and where its own levels pointed to a narrower gap. So a place that symmetry doesn't fix is usually taken from those bands, and is only rough.", "Coordinates of k are in the reciprocal axes of the conventional cell."], "structure": {"cell": {"a": 4.76, "c": 16.853}, "sites": [["Ba", "3a", 0, 0, 0], ["Si", "3b", 0, 0, 0.5], ["B", "6c", 0, 0, 0.2232], ["O", "18f", 0.0097, 0.4391, 0.8953]], "relaxed_in": "r²SCAN", "starting_structure": "a calculated one from the Open Quantum Materials Database"}, "values": {"band_gap_eV": 6.68, "gap_type": "indirect", "valence_top_at": "zone-boundary point k = (0, 0, 1.5)", "conduction_bottom_at": "near k = (0, 0, 1.01)", "least_direct_gap_eV": 6.72, "least_direct_gap_at": "near k = (0, 0, 1.11)", "band_gap_with_spin_orbit_eV": 6.68}, "ground_state": {"method": "r²SCAN", "program": "dft", "energy_above_hull_meV_per_atom": 102, "band_gap_eV": 5.5, "magnetic_order": "none"}, "notes_on_the_results": {"notes": ["At their nearest, the two edges' k-points lie 0.18 Å⁻¹ apart.", "Spin–orbit coupling doesn't change the gap in r²SCAN on this structure, and so is taken not to change HSE06's."], "on_the_method": {"known_error": "In our tests on 19 crystals other than halides to which it gave over 6 eV, HSE06 missed the measured gap, mostly an edge of absorption, by 0.65 eV on average, and was usually too narrow."}}, "run_times": {"this_property": ["HSE06 single point with band energies (10 atoms, 4×4×4 k-mesh, bands at 2 k-points): 10 s on 16 vCPUs (AMD EPYC).", "r²SCAN+SOC single point with band energies (10 atoms, 81 k-points, with a search for the band edges over many further k-points): 8 s on 16 vCPUs (AMD EPYC).", "Together these used 4.8 vCPU-minutes.", "Of these, the runs added for a study of the band edges with spin–orbit coupling (methods run: r²SCAN+SOC) used 2.1 vCPU-minutes.", "A calculation may also rest on runs that weren't added for it."]}}